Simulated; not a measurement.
{"series": "Exchange of hydroxide, oxide or water for HF, to give M(III) with 3 × fluoride, at a net charge of 0", "what_changes": "the element M", "about": "These values are gathered from the members' own records, and the series may have further members that aren't given here. A pair of members is compared in the methods that have both. The methods disagree on it if two put it in opposite orders, each by more than any stated margin, and it's otherwise too close to tell if one is within that margin. Signs are counted likewise. A percentage is null where the mean size is within the margin. Agreement between methods doesn't show that they're right.", "quantities": [{"quantity": "log₁₀ K of exchange, with 12 outer waters", "methods_and_checks": ["Single points in def2-TZVPD and SMD water, with any CCSD(T) in a local approximation (DLPNO) and near its basis limit, on B3LYP-D4's structures and vibrations of the lowest forms that a learned potential proposed, at 25 °C. Any CCSD(T) has ωB97M-V's outer waters. All methods share their arrangements, which scatter by about 6 kJ/mol a solute, so small differences between members may be chance. We found too few measured constants of this sort to check it. As a rough guide, this is the check of our binding constants. Against 553 binding constants that were measured, or follow from measured constants, ωB97M-V's values with 12 outer waters were 2.5 powers of ten off on average (50% of their mean size), with a mean error of +1.8."], "members": [{"member": "B", "note": "[BF₂(OH)(H₂O)] + HF ⇌ [BF₃(H₂O)] + H₂O.", "ωB97M-V": 2.8, "PBE0-D3(BJ)": 1.9, "r²SCAN-D4": 1.5, "CCSD(T)": 2.9}, {"member": "Sb", "note": "[SbF₂(OH)(H₂O)₂] + HF ⇌ [SbF₃(H₂O)₂] + H₂O. Its record lists a doubt.", "ωB97M-V": 3.7, "PBE0-D3(BJ)": 2.9, "r²SCAN-D4": 2.7, "CCSD(T)": 2.9}], "agreement": {"margin": 0.5, "all methods": {"on_each_member's_sign": {"agree": 2, "disagree": 0}, "on_each_pair's_order": {"agree": 0, "disagree": 0, "too_close_to_tell": 1}}, "PBE0-D3(BJ) against ωB97M-V": {"on_each_member's_sign": {"agree": 2, "disagree": 0}, "on_each_pair's_order": {"agree": 1, "disagree": 0}, "mean_difference": -0.85, "mean_absolute_difference_as_percent_of_the_mean_size": 26.2, "mean_absolute_difference_in_changes_between_members_as_percent_of_their_mean_size": 11.1}, "r²SCAN-D4 against ωB97M-V": {"on_each_member's_sign": {"agree": 2, "disagree": 0}, "on_each_pair's_order": {"agree": 1, "disagree": 0}, "mean_difference": -1.15, "mean_absolute_difference_as_percent_of_the_mean_size": 35.4, "mean_absolute_difference_in_changes_between_members_as_percent_of_their_mean_size": 33.3}, "CCSD(T) against ωB97M-V": {"on_each_member's_sign": {"agree": 2, "disagree": 0}, "on_each_pair's_order": {"agree": 0, "disagree": 0, "too_close_to_tell": 1}, "mean_difference": -0.35, "mean_absolute_difference_as_percent_of_the_mean_size": 13.8, "mean_absolute_difference_in_changes_between_members_as_percent_of_their_mean_size": 100.0}}}, {"quantity": "log₁₀ K of exchange, with no outer waters", "methods_and_checks": ["Single points in def2-TZVPD and SMD water, with any CCSD(T) in a local approximation (DLPNO) and near its basis limit, on B3LYP-D4's structures and vibrations of the lowest forms that a learned potential proposed, at 25 °C. Each species' form was chosen by ωB97M-V, allowing for outer waters, and so needn't be its lowest without them, or in another method. We found too few measured constants of this sort to check it. As a rough guide, this is the check of our binding constants. Against 553 binding constants that were measured, or follow from measured constants, ωB97M-V's values with no outer waters were 9.3 powers of ten off on average (185% of their mean size), with a mean error of +9.3."], "members": [{"member": "B", "note": "[BF₂(OH)(H₂O)] + HF ⇌ [BF₃(H₂O)] + H₂O.", "ωB97M-V": 5.3, "PBE0-D3(BJ)": 5.3, "r²SCAN-D4": 5.8, "LC-ωPBE-D3(BJ)": 5.3, "CCSD(T)": 5.5}, {"member": "Sb", "note": "[SbF₂(OH)(H₂O)₂] + HF ⇌ [SbF₃(H₂O)₂] + H₂O. Its record lists a doubt.", "ωB97M-V": 6.1, "PBE0-D3(BJ)": 5.8, "r²SCAN-D4": 6.5, "LC-ωPBE-D3(BJ)": 6.2, "CCSD(T)": 5.3}], "agreement": {"margin": 0.5, "all methods": {"on_each_member's_sign": {"agree": 2, "disagree": 0}, "on_each_pair's_order": {"agree": 0, "disagree": 0, "too_close_to_tell": 1}}, "PBE0-D3(BJ) against ωB97M-V": {"on_each_member's_sign": {"agree": 2, "disagree": 0}, "on_each_pair's_order": {"agree": 0, "disagree": 0, "too_close_to_tell": 1}, "mean_difference": -0.15, "mean_absolute_difference_as_percent_of_the_mean_size": 2.6, "mean_absolute_difference_in_changes_between_members_as_percent_of_their_mean_size": 37.5}, "r²SCAN-D4 against ωB97M-V": {"on_each_member's_sign": {"agree": 2, "disagree": 0}, "on_each_pair's_order": {"agree": 1, "disagree": 0}, "mean_difference": 0.45, "mean_absolute_difference_as_percent_of_the_mean_size": 7.9, "mean_absolute_difference_in_changes_between_members_as_percent_of_their_mean_size": 12.5}, "LC-ωPBE-D3(BJ) against ωB97M-V": {"on_each_member's_sign": {"agree": 2, "disagree": 0}, "on_each_pair's_order": {"agree": 1, "disagree": 0}, "mean_difference": 0.05, "mean_absolute_difference_as_percent_of_the_mean_size": 0.9, "mean_absolute_difference_in_changes_between_members_as_percent_of_their_mean_size": 12.5}, "CCSD(T) against ωB97M-V": {"on_each_member's_sign": {"agree": 2, "disagree": 0}, "on_each_pair's_order": {"agree": 0, "disagree": 0, "too_close_to_tell": 1}, "mean_difference": -0.3, "mean_absolute_difference_as_percent_of_the_mean_size": 8.8, "mean_absolute_difference_in_changes_between_members_as_percent_of_their_mean_size": 125.0}}}, {"quantity": "the product's shortest bond from the centre to that ligand, in Å", "methods_and_checks": ["B3LYP-D4 in C-PCM water, with no outer waters. Each species' form was chosen by ωB97M-V, allowing for outer waters, and so needn't be its lowest without them, or in another method."], "members": [{"member": "B", "note": "In [BF₃(H₂O)].", "B3LYP-D4": 1.381}, {"member": "Sb", "note": "In [SbF₃(H₂O)₂].", "B3LYP-D4": 1.984}]}]}